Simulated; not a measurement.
{"formula": "BaTaS3", "space_group": "Pm-3m", "property": "Bader charges", "method": {"name": "r²SCAN, with Bader's analysis of the density", "program": "our DFT code", "known_error": "In our tests on over 100 crystals, our DFT code's and VASP's mean charges of an element differed by 0.01 e in the median, and by about 0.3 e at most, in perchlorates, where our DFT code's match a calculation with all the electrons."}, "notes": ["A Bader charge is not an oxidation state: in a salt it's usually smaller, and in an alloy it also counts how the atoms share the space.", "Our own script averages the atoms' charges, and gives any maximum of the density on a bond between two like atoms of a non-metal or metalloid to those atoms.", "Electrons between the atoms, as in an electride, count as an atom's unless the density has a maximum there.", "The values leave out spin–orbit coupling."], "values": {"mean_charges_e": {"Ba": 1.55, "Ta": 2.04, "S": -1.2}, "mean_basin_volumes_Å3": {"Ba": 26.0, "Ta": 12.3, "S": 25.5}}, "structure": {"cell": {"a": 4.86}, "sites": [["Ba", "1a", 0, 0, 0], ["Ta", "1b", 0.5, 0.5, 0.5], ["S", "3c", 0, 0.5, 0.5]], "relaxed_in": "r²SCAN", "starting_structure": "a calculated one from the Alexandria database"}, "ground_state": {"method": "r²SCAN", "program": "our DFT code", "energy_above_hull_meV_per_atom": 77, "magnetic_order": "none"}, "notes_on_the_results": {"notes": ["The remaining notes are on the crystal's structure and ground state.", "Another structure of this formula, a measured one (COD 4343774) in space group P6_3/mmc, lies 63 meV per atom below the crystal."]}, "run_times": {"this_property": ["Our DFT code, r²SCAN single point with Bader charges (5 atoms, 686 k-points): 12 s on 4 vCPUs (Intel Xeon)."]}}